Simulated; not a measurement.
{"fragment": "Al(acac)(CH3)", "formula": "AlC6H10O2", "abbreviations": {"acac": "acetylacetonate, C5H7O2"}, "face": "Mo(321)", "about": "Part of a network of reactions for the thermal atomic layer deposition of Mo on itself. The slab was cut from the crystal at rev-vdW-DF2's lattice (a = 3.149 Å), and is 8.2 Å thick, with its lowest 45% of atoms held. It has narrow (110) terraces, between close-packed steps. In rev-vdW-DF2's tests of this slab with Cl, CO and an adatom, a finer k-mesh than the energies' moved an energy of adsorption by up to 0.02 eV (0.9%), a wider cell (where the site was the same) by 0.010 eV (0.5%), and more held layers by 0.007 eV (0.4%), where the percentages are of those energies' mean size.", "method": "Plane-wave PAW DFT. rev-vdW-DF2 made the structures and vibrations, from starts that learned potentials proposed, and r²SCAN+rVV10, optB88-vdW and RPBE are single points on those structures. optB88-vdW is close kin to rev-vdW-DF2, so their agreement shows little, and RPBE has no dispersion, so it binds large fragments too weakly. A star marks what is adsorbed. Each fragment is alone in its cell on a clean face, where a film that grows is crowded and rough. Energies are electronic, with no zero-point energy unless they say so. The slab is Mo66, with its lowest 30 atoms held, in a cell of 1.11 nm² by 25 Å, with a dipole correction. Its k-mesh is 2×2 shifted for structures and 3×3 for energies, which are extrapolated from a Gaussian smearing of 0.2 eV. Each energy had a search for lower electronic states. rev-vdW-DF2's also tested for a magnet, and the other methods have spin only where it found one. Free molecules and solids were relaxed in rev-vdW-DF2 too, in cells and meshes of their own, and each method has one cutoff for them and the slab. Atoms count as bonded within 1.22 times the sum of their covalent radii plus 0.1 Å, and hollows of different stacking aren't told apart. Wavenumbers are with the slab held still, so by the reduced mass the stretch of a bond to one of its atoms is too low, by up to about half where that atom is much the lighter.", "search": "The learned potential PET-MAD relaxed 112 starts, which were made by docking it at random sites. It then tried 96 changes to the lowest. Another learned potential relaxed 144 more starts. DFT relaxed 5 of the proposed structures.", "known_errors": ["Against 9 binding energies of H, O and small molecules on Ru, Rh and Ir, derived from measurements, the mean absolute error was 0.33 eV (29% of the mean size) in rev-vdW-DF2, 0.49 (43%) in r²SCAN+rVV10, 0.33 (29%) in optB88-vdW and 0.29 (25%) in RPBE. In rev-vdW-DF2, all of them were too strong. RPBE's error is mostly that of NH₃ and two alkanes, which it binds too weakly or not at all. In rev-vdW-DF2, 7 differences between them of over 0.2 eV (0.61 on average) were 25% off, and 100% had the right sign. So rev-vdW-DF2 missed our pass mark (0.2 eV and 25%, with differences under 50% off and 85% right in sign). Trends between faces are barely tested. No measured case had a halogen, a precursor or a large ligand, or was on Mo or a compound.", "In all 26 whole reactions that were checked against tabulated enthalpies (of metal halides, carbonyls and RuO₄), all four methods put the way from the gaseous precursor to the film too far uphill, by a mean 1.6 to 1.9 eV a molecule (47% to 57% of the mean size). Their spread doesn't show this error, and how it's shared among the steps is unknown.", "A random 75 early fragments were searched again, about three times as hard and from another seed. In rev-vdW-DF2 that found a state over 0.1 eV lower (3% of a mean formation energy) in 6 of them, by at most 0.8 eV. The larger ones among them had had about 50 to 65 starts on PET-MAD, where later ones have 112."], "first_starts_that_became_something_else_on_PET-MAD": {"Al(acac)* + CH3*": 7, "Al(CH3C(O)CC(CH3)O)(CH3)* + H*": 4, "AlH(CH3C(O)CC(CH3)O)(CH3)*": 3}, "formation_energy_eV": {"reaction": "Al(solid) + 6 CH4(g) + 2 H2O(g) → Al(acac)(CH3)* + 9 H2(g)", "rev-vdW-DF2": 0.99, "r²SCAN+rVV10": 1.24, "optB88-vdW": 0.73, "RPBE": 3.85, "range": "3.12 eV, 183% of their mean size (0.51 eV without RPBE)", "signs": "agree"}, "in_rev-vdW-DF2": {"bonded": "Al to 4 Mo; C to 1 Mo (×2); C to 2 Mo; O to 1 Mo", "bonds_to_the_slab_Å": {"Al1–Mo(s)": [2.71, 2.74, 2.9, 3.2], "C2–Mo(s)": [2.69], "C12–Mo(s)": [2.31], "C14–Mo(s)": [2.36, 2.42], "O19–Mo(s)": [2.14]}, "own_bonds_Å": {"Al1–C2": 2.01, "C6–C10": 1.5, "Al1–O11": 1.82, "C10–O11": 1.31, "C10–C12": 1.41, "C12–C14": 1.47, "C14–C15": 1.52, "Al1–O19": 1.88, "C14–O19": 1.43}, "bader_charge_e": -0.53, "bader_charges_e": {"Al1": 1.95, "C2": -0.73, "C6": 0.01, "C10": 0.68, "O11": -1.33, "C12": -0.21, "C14": 0.18, "C15": 0.03, "O19": -1.23}, "work_function_eV": {"clean": 4.45, "with_it": 3.85}, "d_band_centre_of_the_bonded_atoms_when_clean_eV": -0.19, "largest_move_of_a_slab_atom_Å": 0.17, "wavenumbers_cm-1": "70 76 97 105 126 142 151 162 173 214 230 251 263 282 333 364 370 391 448 491 517 554 572 612 634 675 735 795 897 966 992 1000 1020 1078 1153 1179 1210 1328 1337 1353 1368 1373 1398 1405 1419 1427 1472 2710 2902 2905 2923 2968 2971 3000 3009 3014 3051", "poses_and_their_eV_above_it_on_the_structures_mesh": [["Al to 4 Mo; C to 1 Mo (×2); C to 2 Mo; O to 1 Mo", 0.0], ["Al to 4 Mo; C to 1 Mo (×2); H to 1 Mo; C to 2 Mo (×2); O to 1 Mo (×2)", 0.03], ["Al to 4 Mo; C to 2 Mo (×2); O to 1 Mo (×2); C to 1 Mo (×2); H to 1 Mo", 0.03], ["Al to 6 Mo; C to 1 Mo (×2); C to 2 Mo; O to 1 Mo", 0.07], ["Al to 5 Mo; C to 1 Mo (×3); H to 1 Mo (×2); C to 3 Mo (×2); O to 1 Mo (×2)", 0.36]], "structure_Å": "Al1 0.00 0.00 1.21; C2 -0.03 1.86 1.97; H3 -1.02 1.90 2.45; H4 0.76 1.88 2.74; H5 0.04 2.84 1.44; C6 2.41 -2.90 2.80; H7 3.18 -2.77 2.02; H8 2.26 -3.97 2.98; H9 2.80 -2.43 3.72; C10 1.16 -2.20 2.38; O11 1.29 -0.92 2.10; C12 -0.08 -2.86 2.37; H13 -0.10 -3.86 2.83; C14 -1.40 -2.27 2.10; C15 -2.54 -2.83 2.93; H16 -2.43 -2.54 3.99; H17 -2.55 -3.93 2.86; H18 -3.51 -2.46 2.57; O19 -1.47 -0.84 2.02; Mo(s) -0.43 -0.59 -1.43; Mo(s) 2.55 -0.02 -0.72; Mo(s) 0.55 1.87 -0.66; Mo(s) -2.32 -1.36 0.13; Mo(s) -0.46 -3.29 0.13"}, "run_times": ["a search for a fragment's poses with the learned potential PET-MAD (85 atoms): 656 s on 16 vCPUs (AMD EPYC).", "relaxations with a learned potential, and not DFT (85 atoms): 51 s on one shared H100.", "rev-vdW-DF2 relaxation of a slab, 6 runs (66 to 85 atoms): 29 to 245 s each on 16 vCPUs (AMD EPYC, Intel Xeon).", "rev-vdW-DF2 single point on a slab, with a search for lower electronic states, 4 runs (66 to 85 atoms): 16 to 458 s each on 16 vCPUs (AMD EPYC, Intel Xeon).", "r²SCAN+rVV10 single point on a slab, with a search for lower electronic states, 2 runs (66 to 85 atoms): 117 to 247 s each on 16 vCPUs (AMD EPYC).", "optB88-vdW single point on a slab, with a search for lower electronic states, 2 runs (66 to 85 atoms): 36 to 111 s each on 16 vCPUs (AMD EPYC, Intel Xeon).", "RPBE single point on a slab, with a search for lower electronic states, 2 runs (66 to 85 atoms): 34 to 71 s each on 16 vCPUs (AMD EPYC).", "rev-vdW-DF2 force constants of an adsorbate by finite differences in the DFT code, 4 runs (85 atoms): 466 to 989 s each on 16 vCPUs (AMD EPYC, Intel Xeon)."]}